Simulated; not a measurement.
{"formula": "P2O5", "space_group": "Fdd2", "property": "Bader charges", "method": {"name": "r²SCAN, with Bader's analysis of the density", "program": "our DFT code", "known_error": "In our tests on over 100 crystals, our DFT code's and VASP's mean charges of an element differed by 0.01 e in the median, and by about 0.3 e at most, in perchlorates, where our DFT code's match a calculation with all the electrons."}, "notes": ["Sites are numbered by element in the order of the structure's list, and are given only where an element's atoms differ by 0.05 e or more.", "A Bader charge is not an oxidation state: in a salt it's usually smaller, and in an alloy it also counts how the atoms share the space.", "Our own script averages the atoms' charges, and gives any maximum of the density on a bond between two like atoms of a non-metal or metalloid to those atoms.", "The remaining notes are on the crystal's structure and ground state.", "A real form can lie above another if it is made at high pressure or temperature. DFT can also misrank two forms, as r²SCAN puts rutile above anatase, and hcp Co above bcc.", "The gap in r²SCAN is typically 20 to 30% too narrow, by our tests."], "values": {"mean_charges_e": {"P": 3.86, "O": -1.55}, "charges_of_unlike_sites_e": {"O1": -1.57, "O2": -1.59, "O3": -1.49}, "mean_basin_volumes_Å3": {"P": 3.0, "O": 16.3}}, "structure": {"cell": {"a": 8.137, "b": 16.367, "c": 5.32}, "sites": [["P", "16b", 0.0802, 0.0753, 0], ["O", "8a", 0, 0, 0.1431], ["O", "16b", 0.0709, 0.3637, 0.4746], ["O", "16b", 0.0842, 0.3062, 0.0188]], "relaxed_in": "r²SCAN", "starting_structure": "a measured one from the Crystallography Open Database"}, "ground_state": {"method": "r²SCAN", "program": "our DFT code", "energy_above_hull_meV_per_atom": 7, "magnetic_order": "none"}, "notes_on_the_results": {"notes": ["The remaining notes are on the crystal's structure and ground state.", "The crystal lies 7 meV per atom above another structure of this formula, a measured one (COD 2003536) in space group Pnma, whose strongest bonds, judged by their lengths, form layers."]}, "run_times": {"this_property": ["Our DFT code, r²SCAN single point with Bader charges (14 atoms, 240 k-points): 24 s on 4 vCPUs (AMD EPYC)."]}}